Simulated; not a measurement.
{"material": "amorphous Be₀.₆Tb₀.₄O₁.₂ on GaN", "family": "amorphous insulators on GaN and silicon carbide", "design": {"channel": "GaN", "host": "Be", "guest": "Tb", "share": 0.4, "nitrogen": 0}, "what": "one periodic stack of amorphous Be₀.₆Tb₀.₄O₁.₂ and GaN(0001), with two interfaces", "formula": "Be33Ga120Tb22H18N120O75", "method": "Quenched from the melt with the learned potential PET-MAD, and partly relaxed in r²SCAN (our DFT code) with the channel's inner planes held. The barriers use this stack's line-up, HSE06 edges for the channel, and dielectric-dependent PBE0 edges for the vibrating glass. The channel is two mirrored halves, whose backs are capped with hydrogen and face each other across a gap.", "check_against_measurements": {"summary": "Barriers for holes were compared with 18 photoemission values from three groups, mostly of simple oxides on GaN. A change of insulator within one group's values was 0.63 eV off, against 1.03 eV for predicting no change, but among the metal oxides alone it was hardly better than predicting no change. Barriers for electrons failed the same check (1.6 eV off, no better than no change), and oxynitrides, the interface's own dipole and the other properties are unchecked.", "properties": {"barrier for holes": {"bar": "missed, with an error in a change of 0.63 eV, where 0.5 was allowed and predicting no change gives 1.03", "least_change_taken_as_resolved": "0.65 eV"}}, "failed": {"barrier for electrons": "an error in a change of 1.63 eV, against a bar of 0.50 and 1.60 for predicting no change"}}, "known_limit": "Against 12 measured cases on GaN and SiC, ten of this method's conduction edges were within about 0.8 eV, as often high as low. MgO's was about 3 eV too low, and that of an oxide of Al and Ti 1.5 eV too high. So a change in the barrier for electrons between insulators was no better than predicting none. Where our DFT code holds a lanthanide's 4f shell in the core, it uses pslibrary's PAW files with an added f projector. That projector was set by agreement with VASP, so a repeat in VASP isn't wholly independent.", "caveats": ["The learned potential treated Tb as Y. DFT has Tb with its 4f shell in the core, so the edges leave out any 4f levels.", "By our own rule, a cell is partly crystallised if its cations' strongest Bragg peak is over half a perfect crystal's. Glassy ones have 0.15 to 0.4 of it, and some lie between.", "The hybrid's gaps of these glasses can miss those of real films by about 2 eV either way. Silica's is 9.9 eV against a measured 8.9 (Afanas'ev and Stesmans, 2000), and MgO's barriers on GaN are 2.3 eV for holes and 0.1 for electrons, against a measured 1.2 and 2.8 (Supardan and colleagues, 2019)."], "quench_ps": 13.8, "partly_crystallised": false, "strongest_bragg_peak_of_the_cations": 0.166, "barriers_ev": {"electrons": 1.898, "holes": 1.297}, "r2scan_gap_at_one_k_point_ev": 2.322, "largest_force_left_ev_angstrom": 0.255, "structure_from_learned_potential": {"lattice_angstrom": [[9.567, 5.524, 0.0], [-9.567, 5.524, 0.0], [0.0, 0.0, 44.488]], "sites_fractional": [["Ga", 0.0021, 0.5039, 0.6218], ["Ga", 0.174, 0.8428, 0.6301], ["Ga", 0.0058, 0.0058, 0.632], ["Ga", 0.1713, 0.347, 0.6328], ["Ga", 0.3447, 0.6748, 0.629], ["Ga", 0.3406, 0.1693, 0.6291], ["Ga", 0.5025, 0.4976, 0.6316], ["Ga", 0.6752, 0.8416, 0.6314], ["Ga", 0.5037, 0.0049, 0.6303], ["Ga", 0.6717, 0.3375, 0.6333], ["Ga", 0.8412, 0.6779, 0.6288], ["Ga", 0.8348, 0.1698, 0.6288], ["N", 0.1718, 0.6715, 0.6164], ["N", 0.3389, 0.0038, 0.6144], ["N", 0.1718, 0.1764, 0.6184], ["N", 0.3396, 0.5049, 0.6165], ["N", 0.5104, 0.8418, 0.6157], ["N", 0.5079, 0.3365, 0.6157], ["N", 0.667, 0.6694, 0.6172], ["N", 0.8408, 0.0054, 0.6155], ["N", 0.669, 0.1723, 0.6163], ["N", 0.8361, 0.5066, 0.6159], ["N", 0.0083, 0.8425, 0.6153], ["N", 0.0026, 0.3371, 0.6152], ["Ga", 0.1692, 0.6695, 0.5714], ["Ga", 0.3345, 0.0008, 0.5716], ["Ga", 0.1669, 0.1676, 0.5734], ["Ga", 0.3343, 0.4998, 0.5726], ["Ga", 0.5026, 0.8355, 0.5721], ["Ga", 0.5013, 0.3338, 0.5724], ["Ga", 0.6655, 0.6669, 0.5729], ["Ga", 0.8343, 0.9998, 0.5722], ["Ga", 0.6662, 0.1675, 0.5726], ["Ga", 0.8308, 0.5, 0.5714], ["Ga", 0.0014, 0.8353, 0.572], ["Ga", 0.0006, 0.3316, 0.5711], ["N", 0.0, 0.5, 0.5579], ["N", 0.1667, 0.8333, 0.5579], ["N", 0.0, 0.0, 0.5579], ["N", 0.1667, 0.3333, 0.5579], ["N", 0.3333, 0.6667, 0.5579], ["N", 0.3333, 0.1667, 0.5579], ["N", 0.5, 0.5, 0.5579], ["N", 0.6667, 0.8333, 0.5579], ["N", 0.5, 0.0, 0.5579], ["N", 0.6667, 0.3333, 0.5579], ["N", 0.8333, 0.6667, 0.5579], ["N", 0.8333, 0.1667, 0.5579], ["Ga", 0.0, 0.5, 0.5139], ["Ga", 0.1667, 0.8333, 0.5139], ["Ga", 0.0, 0.0, 0.5139], ["Ga", 0.1667, 0.3333, 0.5139], ["Ga", 0.3333, 0.6667, 0.5139], ["Ga", 0.3333, 0.1667, 0.5139], ["Ga", 0.5, 0.5, 0.5139], ["Ga", 0.6667, 0.8333, 0.5139], ["Ga", 0.5, 0.0, 0.5139], ["Ga", 0.6667, 0.3333, 0.5139], ["Ga", 0.8333, 0.6667, 0.5139], ["Ga", 0.8333, 0.1667, 0.5139], ["N", 0.1667, 0.6667, 0.4995], ["N", 0.3333, 1.0, 0.4995], ["N", 0.1667, 0.1667, 0.4995], ["N", 0.3333, 0.5, 0.4995], ["N", 0.5, 0.8333, 0.4995], ["N", 0.5, 0.3333, 0.4995], ["N", 0.6667, 0.6667, 0.4995], ["N", 0.8333, 1.0, 0.4995], ["N", 0.6667, 0.1667, 0.4995], ["N", 0.8333, 0.5, 0.4995], ["N", 0.0, 0.8333, 0.4995], ["N", 1.0, 0.3333, 0.4995], ["Ga", 0.1667, 0.6667, 0.4555], ["Ga", 0.3333, 1.0, 0.4555], ["Ga", 0.1667, 0.1667, 0.4555], ["Ga", 0.3333, 0.5, 0.4555], ["Ga", 0.5, 0.8333, 0.4555], ["Ga", 0.5, 0.3333, 0.4555], ["Ga", 0.6667, 0.6667, 0.4555], ["Ga", 0.8333, 1.0, 0.4555], ["Ga", 0.6667, 0.1667, 0.4555], ["Ga", 0.8333, 0.5, 0.4555], ["Ga", 0.0, 0.8333, 0.4555], ["Ga", 1.0, 0.3333, 0.4555], ["N", 0.0, 0.5, 0.4412], ["N", 0.1667, 0.8333, 0.4412], ["N", 0.0, 0.0, 0.4412], ["N", 0.1667, 0.3333, 0.4412], ["N", 0.3333, 0.6667, 0.4412], ["N", 0.3333, 0.1667, 0.4412], ["N", 0.5, 0.5, 0.4412], ["N", 0.6667, 0.8333, 0.4412], ["N", 0.5, 0.0, 0.4412], ["N", 0.6667, 0.3333, 0.4412], ["N", 0.8333, 0.6667, 0.4412], ["N", 0.8333, 0.1667, 0.4412], ["Ga", 0.0, 0.5, 0.3972], ["Ga", 0.1667, 0.8333, 0.3972], ["Ga", 0.0, 0.0, 0.3972], ["Ga", 0.1667, 0.3333, 0.3972], ["Ga", 0.3333, 0.6667, 0.3972], ["Ga", 0.3333, 0.1667, 0.3972], ["Ga", 0.5, 0.5, 0.3972], ["Ga", 0.6667, 0.8333, 0.3972], ["Ga", 0.5, 0.0, 0.3972], ["Ga", 0.6667, 0.3333, 0.3972], ["Ga", 0.8333, 0.6667, 0.3972], ["Ga", 0.8333, 0.1667, 0.3972], ["N", 0.1667, 0.6667, 0.3828], ["N", 0.3333, 1.0, 0.3828], ["N", 0.1667, 0.1667, 0.3828], ["N", 0.3333, 0.5, 0.3828], ["N", 0.5, 0.8333, 0.3828], ["N", 0.5, 0.3333, 0.3828], ["N", 0.6667, 0.6667, 0.3828], ["N", 0.8333, 1.0, 0.3828], ["N", 0.6667, 0.1667, 0.3828], ["N", 0.8333, 0.5, 0.3828], ["N", 0.0, 0.8333, 0.3828], ["N", 1.0, 0.3333, 0.3828], ["H", 0.3333, 1.0, 0.3598], ["H", 0.1667, 0.1667, 0.3598], ["H", 0.3333, 0.5, 0.3598], ["H", 0.5, 0.8333, 0.3598], ["H", 0.6667, 0.6667, 0.3598], ["H", 0.6667, 0.1667, 0.3598], ["H", 0.8333, 0.5, 0.3598], ["H", 0.0, 0.8333, 0.3598], ["H", 1.0, 0.3333, 0.3598], ["Ga", 0.9963, 0.4881, 0.0021], ["Ga", 0.1679, 0.8251, 0.9997], ["Ga", 0.003, 0.9954, 0.9999], ["Ga", 0.1646, 0.3209, 0.001], ["Ga", 0.3301, 0.6533, 0.9996], ["Ga", 0.3358, 0.1623, 1.0], ["Ga", 0.495, 0.4948, 0.0007], ["Ga", 0.6653, 0.829, 0.0013], ["Ga", 0.4944, 0.9929, 0.9957], ["Ga", 0.6675, 0.3308, 0.0012], ["Ga", 0.8203, 0.6554, 0.0026], ["Ga", 0.8324, 0.1602, 0.9996], ["N", 0.1652, 0.6573, 0.014], ["N", 0.3319, 0.9932, 0.0139], ["N", 0.1677, 0.1584, 0.0156], ["N", 0.328, 0.4893, 0.0155], ["N", 0.4941, 0.8275, 0.013], ["N", 0.5004, 0.3302, 0.0147], ["N", 0.6586, 0.6615, 0.0162], ["N", 0.8355, 0.9952, 0.0145], ["N", 0.6625, 0.1589, 0.0128], ["N", 0.8332, 0.4957, 0.016], ["N", 0.9965, 0.8228, 0.0132], ["N", 0.9991, 0.3225, 0.015], ["Ga", 0.167, 0.6658, 0.0582], ["Ga", 0.3339, 0.9994, 0.0578], ["Ga", 0.1671, 0.1657, 0.0587], ["Ga", 0.3329, 0.4988, 0.0587], ["Ga", 0.4987, 0.8332, 0.0575], ["Ga", 0.4998, 0.333, 0.0584], ["Ga", 0.6652, 0.6661, 0.0593], ["Ga", 0.8342, 0.9997, 0.0582], ["Ga", 0.6655, 0.1648, 0.0575], ["Ga", 0.8333, 0.4994, 0.0592], ["Ga", 0.0001, 0.8324, 0.0579], ["Ga", 0.0001, 0.3314, 0.0587], ["N", 0.0, 0.5, 0.0728], ["N", 0.1667, 0.8333, 0.0728], ["N", 0.0, 0.0, 0.0728], ["N", 0.1667, 0.3333, 0.0728], ["N", 0.3333, 0.6667, 0.0728], ["N", 0.3333, 0.1667, 0.0728], ["N", 0.5, 0.5, 0.0728], ["N", 0.6667, 0.8333, 0.0728], ["N", 0.5, 0.0, 0.0728], ["N", 0.6667, 0.3333, 0.0728], ["N", 0.8333, 0.6667, 0.0728], ["N", 0.8333, 0.1667, 0.0728], ["Ga", 0.0, 0.5, 0.1168], ["Ga", 0.1667, 0.8333, 0.1168], ["Ga", 0.0, 0.0, 0.1168], ["Ga", 0.1667, 0.3333, 0.1168], ["Ga", 0.3333, 0.6667, 0.1168], ["Ga", 0.3333, 0.1667, 0.1168], ["Ga", 0.5, 0.5, 0.1168], ["Ga", 0.6667, 0.8333, 0.1168], ["Ga", 0.5, 0.0, 0.1168], ["Ga", 0.6667, 0.3333, 0.1168], ["Ga", 0.8333, 0.6667, 0.1168], ["Ga", 0.8333, 0.1667, 0.1168], ["N", 0.1667, 0.6667, 0.1311], ["N", 0.3333, 1.0, 0.1311], ["N", 0.1667, 0.1667, 0.1311], ["N", 0.3333, 0.5, 0.1311], ["N", 0.5, 0.8333, 0.1311], ["N", 0.5, 0.3333, 0.1311], ["N", 0.6667, 0.6667, 0.1311], ["N", 0.8333, 1.0, 0.1311], ["N", 0.6667, 0.1667, 0.1311], ["N", 0.8333, 0.5, 0.1311], ["N", 0.0, 0.8333, 0.1311], ["N", 1.0, 0.3333, 0.1311], ["Ga", 0.1667, 0.6667, 0.1751], ["Ga", 0.3333, 1.0, 0.1751], ["Ga", 0.1667, 0.1667, 0.1751], ["Ga", 0.3333, 0.5, 0.1751], ["Ga", 0.5, 0.8333, 0.1751], ["Ga", 0.5, 0.3333, 0.1751], ["Ga", 0.6667, 0.6667, 0.1751], ["Ga", 0.8333, 1.0, 0.1751], ["Ga", 0.6667, 0.1667, 0.1751], ["Ga", 0.8333, 0.5, 0.1751], ["Ga", 0.0, 0.8333, 0.1751], ["Ga", 1.0, 0.3333, 0.1751], ["N", 0.0, 0.5, 0.1895], ["N", 0.1667, 0.8333, 0.1895], ["N", 0.0, 0.0, 0.1895], ["N", 0.1667, 0.3333, 0.1895], ["N", 0.3333, 0.6667, 0.1895], ["N", 0.3333, 0.1667, 0.1895], ["N", 0.5, 0.5, 0.1895], ["N", 0.6667, 0.8333, 0.1895], ["N", 0.5, 0.0, 0.1895], ["N", 0.6667, 0.3333, 0.1895], ["N", 0.8333, 0.6667, 0.1895], ["N", 0.8333, 0.1667, 0.1895], ["Ga", 0.0, 0.5, 0.2335], ["Ga", 0.1667, 0.8333, 0.2335], ["Ga", 0.0, 0.0, 0.2335], ["Ga", 0.1667, 0.3333, 0.2335], ["Ga", 0.3333, 0.6667, 0.2335], ["Ga", 0.3333, 0.1667, 0.2335], ["Ga", 0.5, 0.5, 0.2335], ["Ga", 0.6667, 0.8333, 0.2335], ["Ga", 0.5, 0.0, 0.2335], ["Ga", 0.6667, 0.3333, 0.2335], ["Ga", 0.8333, 0.6667, 0.2335], ["Ga", 0.8333, 0.1667, 0.2335], ["N", 0.1667, 0.6667, 0.2479], ["N", 0.3333, 1.0, 0.2479], ["N", 0.1667, 0.1667, 0.2479], ["N", 0.3333, 0.5, 0.2479], ["N", 0.5, 0.8333, 0.2479], ["N", 0.5, 0.3333, 0.2479], ["N", 0.6667, 0.6667, 0.2479], ["N", 0.8333, 1.0, 0.2479], ["N", 0.6667, 0.1667, 0.2479], ["N", 0.8333, 0.5, 0.2479], ["N", 0.0, 0.8333, 0.2479], ["N", 1.0, 0.3333, 0.2479], ["H", 0.3333, 1.0, 0.2708], ["H", 0.1667, 0.1667, 0.2708], ["H", 0.3333, 0.5, 0.2708], ["H", 0.5, 0.8333, 0.2708], ["H", 0.6667, 0.6667, 0.2708], ["H", 0.6667, 0.1667, 0.2708], ["H", 0.8333, 0.5, 0.2708], ["H", 0.0, 0.8333, 0.2708], ["H", 1.0, 0.3333, 0.2708], ["O", 0.475, 0.2133, 0.7583], ["Be", 0.3502, 0.0156, 0.6831], ["Be", 0.4369, 0.8464, 0.6858], ["O", 0.8753, 0.1538, 0.7965], ["Be", 0.0074, 0.272, 0.7833], ["Be", 0.8436, 0.4562, 0.9474], ["O", 0.4066, 0.4064, 0.7855], ["O", 0.5473, 0.53, 0.7348], ["O", 0.3761, 0.9412, 0.7687], ["Be", 0.1903, 0.1426, 0.9493], ["Tb", 0.6219, 0.4199, 0.7731], ["O", 0.2968, 0.9832, 0.908], ["O", 0.5404, 0.6821, 0.8842], ["O", 0.8537, 0.711, 0.6692], ["O", 0.3167, 0.7716, 0.9152], ["O", 0.6854, 0.3721, 0.9604], ["O", 0.2146, 0.5664, 0.8386], ["Tb", 0.4936, 0.6509, 0.7683], ["O", 0.6683, 0.8488, 0.9605], ["Be", 0.0695, 0.9772, 0.8143], ["Be", 0.1553, 0.8188, 0.8389], ["O", 0.7824, 0.0089, 0.8504], ["Be", 0.8355, 0.3825, 0.8194], ["Be", 0.8382, 0.8405, 0.6841], ["O", 0.4395, 0.9118, 0.8674], ["O", 0.6066, 0.0893, 0.7373], ["O", 0.8403, 0.7951, 0.7185], ["Tb", 0.5183, 0.2155, 0.9259], ["Tb", 0.812, 0.7202, 0.8194], ["O", 0.7827, 0.3519, 0.7862], ["Tb", 0.7005, 0.548, 0.6999], ["O", 0.519, 0.9072, 0.8137], ["O", 0.8215, 0.6501, 0.8669], ["O", 0.9936, 0.2347, 0.9114], ["Be", 0.8639, 0.2248, 0.9286], ["O", 0.0827, 0.0359, 0.7342], ["Be", 0.3294, 0.0151, 0.8004], ["O", 0.1932, 0.3019, 0.9596], ["O", 0.4687, 0.9871, 0.9539], ["O", 0.9661, 0.4436, 0.9618], ["Be", 0.302, 0.858, 0.7366], ["O", 0.1398, 0.7223, 0.7326], ["Tb", 0.7789, 0.2666, 0.7091], ["Tb", 0.0742, 0.8695, 0.7081], ["Be", 0.9892, 0.7745, 0.8703], ["O", 0.0443, 0.4738, 0.8822], ["O", 0.8327, 0.1657, 0.6696], ["Be", 0.1357, 0.4111, 0.751], ["O", 0.2941, 0.5072, 0.7364], ["O", 0.4957, 0.4527, 0.6723], ["O", 0.9224, 0.9487, 0.8037], ["O", 0.5502, 0.2537, 0.8761], ["O", 0.0876, 0.4425, 0.7841], ["O", 0.5815, 0.4031, 0.8261], ["O", 0.3247, 0.9981, 0.7188], ["Tb", 0.9563, 0.5423, 0.7622], ["Be", 0.902, 0.0735, 0.8249], ["O", 0.7793, 0.6429, 0.9616], ["Be", 0.3916, 0.4499, 0.7246], ["O", 0.8447, 0.0789, 0.7182], ["O", 0.9492, 0.5218, 0.8327], ["O", 0.8221, 0.1369, 0.9584], ["O", 0.092, 0.2539, 0.7575], ["Be", 0.204, 0.5564, 0.8042], ["Be", 0.1449, 0.2813, 0.9243], ["O", 0.0241, 0.893, 0.8956], ["O", 0.2023, 0.8732, 0.6703], ["O", 0.7115, 0.3652, 0.6735], ["Be", 0.4533, 0.079, 0.743], ["Tb", 0.0703, 0.2021, 0.7044], ["O", 0.9226, 0.5707, 0.922], ["Tb", 0.5042, 0.755, 0.9259], ["O", 0.7772, 0.4506, 0.731], ["Be", 0.3165, 0.8952, 0.9379], ["O", 0.7146, 0.8729, 0.673], ["Be", 0.3946, 0.3007, 0.685], ["O", 0.4822, 0.9913, 0.6719], ["Be", 0.4327, 0.959, 0.8344], ["Be", 0.5665, 0.2549, 0.8407], ["O", 0.3293, 0.6781, 0.7889], ["Be", 0.7418, 0.9908, 0.945], ["Be", 0.7901, 0.0261, 0.686], ["O", 0.5961, 0.6741, 0.8128], ["Tb", 0.4591, 0.7139, 0.8423], ["Tb", 0.8651, 0.9523, 0.754], ["O", 0.4901, 0.5, 0.9586], ["O", 0.0431, 0.0012, 0.9591], ["Tb", 0.1692, 0.372, 0.8661], ["O", 0.7567, 0.2535, 0.9113], ["O", 0.0394, 0.8554, 0.837], ["O", 0.7343, 0.2626, 0.8408], ["O", 0.3639, 0.7049, 0.6693], ["Be", 0.6375, 0.5082, 0.9479], ["O", 0.9915, 0.9954, 0.6742], ["O", 0.3381, 0.1658, 0.9587], ["Tb", 0.5711, 0.5045, 0.8736], ["O", 0.8311, 0.6325, 0.7792], ["Tb", 0.2089, 0.5874, 0.7035], ["O", 0.1773, 0.155, 0.912], ["O", 0.1695, 0.8036, 0.9576], ["O", 0.3133, 0.2983, 0.7135], ["O", 0.0446, 0.1623, 0.8464], ["Tb", 0.8263, 0.4438, 0.8806], ["Be", 0.0868, 0.5772, 0.8543], ["O", 0.2598, 0.4402, 0.9134], ["O", 0.4176, 0.8192, 0.7206], ["Tb", 0.9313, 0.0366, 0.887], ["Tb", 0.6573, 0.112, 0.7906], ["O", 0.3619, 0.1617, 0.6702], ["O", 0.635, 0.875, 0.7575], ["O", 0.2108, 0.0518, 0.7985], ["O", 0.1574, 0.3859, 0.6725], ["O", 0.0167, 0.4096, 0.7261], ["O", 0.1353, 0.7431, 0.869], ["Tb", 0.1325, 0.5658, 0.927], ["Be", 0.3006, 0.8563, 0.8882], ["Tb", 0.2665, 0.1956, 0.7615], ["Be", 0.5606, 0.9282, 0.737], ["Be", 0.3733, 0.8352, 0.7939], ["Be", 0.1813, 0.0207, 0.9034], ["O", 0.2787, 0.8667, 0.8187], ["O", 0.7179, 0.9747, 0.9107], ["Tb", 0.6618, 0.0841, 0.8747], ["Tb", 0.9733, 0.7831, 0.9398], ["Be", 0.4441, 0.4154, 0.8188], ["O", 0.4758, 0.112, 0.8205], ["Be", 0.3293, 0.4605, 0.9479], ["O", 0.618, 0.4516, 0.9154], ["O", 0.3198, 0.6023, 0.959], ["O", 0.3784, 0.4439, 0.8466]]}, "structure_after_r2scan": {"lattice_angstrom": [[9.567, 5.524, 0.0], [-9.567, 5.524, 0.0], [0.0, 0.0, 44.488]], "sites_fractional": [["Ga", 0.0021, 0.5045, 0.6226], ["Ga", 0.1734, 0.8443, 0.6305], ["Ga", 0.0054, 0.0079, 0.6325], ["Ga", 0.1704, 0.3493, 0.633], ["Ga", 0.3446, 0.6758, 0.6287], ["Ga", 0.3402, 0.1713, 0.6295], ["Ga", 0.5012, 0.4985, 0.6317], ["Ga", 0.6743, 0.8433, 0.6315], ["Ga", 0.5026, 0.0065, 0.6303], ["Ga", 0.6719, 0.3401, 0.6334], ["Ga", 0.8408, 0.6797, 0.6292], ["Ga", 0.8344, 0.171, 0.6291], ["N", 0.1714, 0.673, 0.6165], ["N", 0.338, 0.0057, 0.6145], ["N", 0.1715, 0.1783, 0.6185], ["N", 0.3391, 0.5058, 0.6163], ["N", 0.5103, 0.844, 0.6155], ["N", 0.5075, 0.3378, 0.6158], ["N", 0.6664, 0.6708, 0.6173], ["N", 0.8405, 0.0066, 0.6157], ["N", 0.6688, 0.1741, 0.6164], ["N", 0.8368, 0.5089, 0.616], ["N", 0.0081, 0.8446, 0.6156], ["N", 0.0017, 0.3376, 0.6151], ["Ga", 0.169, 0.6695, 0.5716], ["Ga", 0.3344, 0.0011, 0.5718], ["Ga", 0.1668, 0.1679, 0.5736], ["Ga", 0.3342, 0.4998, 0.5726], ["Ga", 0.5028, 0.8359, 0.5722], ["Ga", 0.5013, 0.3339, 0.5726], ["Ga", 0.6653, 0.667, 0.573], ["Ga", 0.8344, 0.0001, 0.5724], ["Ga", 0.6661, 0.1677, 0.5727], ["Ga", 0.8311, 0.5004, 0.5717], ["Ga", 0.0015, 0.8357, 0.5723], ["Ga", 0.0004, 0.3318, 0.5713], ["N", 0.0, 0.5, 0.5579], ["N", 0.1667, 0.8333, 0.5579], ["N", 0.0, 0.0, 0.5579], ["N", 0.1667, 0.3333, 0.5579], ["N", 0.3333, 0.6667, 0.5579], ["N", 0.3333, 0.1667, 0.5579], ["N", 0.5, 0.5, 0.5579], ["N", 0.6667, 0.8333, 0.5579], ["N", 0.5, 0.0, 0.5579], ["N", 0.6667, 0.3333, 0.5579], ["N", 0.8333, 0.6667, 0.5579], ["N", 0.8333, 0.1667, 0.5579], ["Ga", 0.0, 0.5, 0.5139], ["Ga", 0.1667, 0.8333, 0.5139], ["Ga", 0.0, 0.0, 0.5139], ["Ga", 0.1667, 0.3333, 0.5139], ["Ga", 0.3333, 0.6667, 0.5139], ["Ga", 0.3333, 0.1667, 0.5139], ["Ga", 0.5, 0.5, 0.5139], ["Ga", 0.6667, 0.8333, 0.5139], ["Ga", 0.5, 0.0, 0.5139], ["Ga", 0.6667, 0.3333, 0.5139], ["Ga", 0.8333, 0.6667, 0.5139], ["Ga", 0.8333, 0.1667, 0.5139], ["N", 0.1667, 0.6667, 0.4995], ["N", 0.3333, 1.0, 0.4995], ["N", 0.1667, 0.1667, 0.4995], ["N", 0.3333, 0.5, 0.4995], ["N", 0.5, 0.8333, 0.4995], ["N", 0.5, 0.3333, 0.4995], ["N", 0.6667, 0.6667, 0.4995], ["N", 0.8333, 1.0, 0.4995], ["N", 0.6667, 0.1667, 0.4995], ["N", 0.8333, 0.5, 0.4995], ["N", 0.0, 0.8333, 0.4995], ["N", 1.0, 0.3333, 0.4995], ["Ga", 0.1667, 0.6667, 0.4555], ["Ga", 0.3333, 1.0, 0.4555], ["Ga", 0.1667, 0.1667, 0.4555], ["Ga", 0.3333, 0.5, 0.4555], ["Ga", 0.5, 0.8333, 0.4555], ["Ga", 0.5, 0.3333, 0.4555], ["Ga", 0.6667, 0.6667, 0.4555], ["Ga", 0.8333, 1.0, 0.4555], ["Ga", 0.6667, 0.1667, 0.4555], ["Ga", 0.8333, 0.5, 0.4555], ["Ga", 0.0, 0.8333, 0.4555], ["Ga", 1.0, 0.3333, 0.4555], ["N", 0.0, 0.5, 0.4412], ["N", 0.1667, 0.8333, 0.4412], ["N", 0.0, 0.0, 0.4412], ["N", 0.1667, 0.3333, 0.4412], ["N", 0.3333, 0.6667, 0.4412], ["N", 0.3333, 0.1667, 0.4412], ["N", 0.5, 0.5, 0.4412], ["N", 0.6667, 0.8333, 0.4412], ["N", 0.5, 0.0, 0.4412], ["N", 0.6667, 0.3333, 0.4412], ["N", 0.8333, 0.6667, 0.4412], ["N", 0.8333, 0.1667, 0.4412], ["Ga", 0.0, 0.5, 0.3972], ["Ga", 0.1667, 0.8333, 0.3972], ["Ga", 0.0, 0.0, 0.3972], ["Ga", 0.1667, 0.3333, 0.3972], ["Ga", 0.3333, 0.6667, 0.3972], ["Ga", 0.3333, 0.1667, 0.3972], ["Ga", 0.5, 0.5, 0.3972], ["Ga", 0.6667, 0.8333, 0.3972], ["Ga", 0.5, 0.0, 0.3972], ["Ga", 0.6667, 0.3333, 0.3972], ["Ga", 0.8333, 0.6667, 0.3972], ["Ga", 0.8333, 0.1667, 0.3972], ["N", 0.1667, 0.6667, 0.3828], ["N", 0.3333, 1.0, 0.3828], ["N", 0.1667, 0.1667, 0.3828], ["N", 0.3333, 0.5, 0.3828], ["N", 0.5, 0.8333, 0.3828], ["N", 0.5, 0.3333, 0.3828], ["N", 0.6667, 0.6667, 0.3828], ["N", 0.8333, 1.0, 0.3828], ["N", 0.6667, 0.1667, 0.3828], ["N", 0.8333, 0.5, 0.3828], ["N", 0.0, 0.8333, 0.3828], ["N", 1.0, 0.3333, 0.3828], ["H", 0.3333, 1.0, 0.3598], ["H", 0.1667, 0.1667, 0.3598], ["H", 0.3333, 0.5, 0.3598], ["H", 0.5, 0.8333, 0.3598], ["H", 0.6667, 0.6667, 0.3598], ["H", 0.6667, 0.1667, 0.3598], ["H", 0.8333, 0.5, 0.3598], ["H", 0.0, 0.8333, 0.3598], ["H", 1.0, 0.3333, 0.3598], ["Ga", 0.9902, 0.4831, 0.0001], ["Ga", 0.164, 0.8242, 0.0002], ["Ga", 0.9998, 0.9962, 0.0002], ["Ga", 0.1626, 0.3225, 0.0011], ["Ga", 0.3279, 0.6542, 0.9996], ["Ga", 0.3316, 0.1618, 0.0008], ["Ga", 0.4921, 0.4942, 0.0008], ["Ga", 0.6625, 0.8291, 0.0012], ["Ga", 0.4902, 0.9916, 0.9958], ["Ga", 0.6634, 0.3314, 0.0012], ["Ga", 0.8171, 0.6556, 0.0024], ["Ga", 0.8299, 0.1595, 0.0007], ["N", 0.1598, 0.6539, 0.0133], ["N", 0.3289, 0.9927, 0.0141], ["N", 0.1647, 0.1596, 0.0158], ["N", 0.3261, 0.4905, 0.0155], ["N", 0.4914, 0.8276, 0.0133], ["N", 0.4969, 0.3298, 0.0152], ["N", 0.6554, 0.6614, 0.0163], ["N", 0.8324, 0.9942, 0.015], ["N", 0.6594, 0.1592, 0.0127], ["N", 0.8316, 0.4956, 0.0153], ["N", 0.9935, 0.8233, 0.0133], ["N", 0.9971, 0.323, 0.0152], ["Ga", 0.1659, 0.6647, 0.0577], ["Ga", 0.3336, 0.9993, 0.0579], ["Ga", 0.1666, 0.166, 0.0588], ["Ga", 0.3326, 0.499, 0.0587], ["Ga", 0.4984, 0.8332, 0.0575], ["Ga", 0.4995, 0.3332, 0.0586], ["Ga", 0.6648, 0.6663, 0.0592], ["Ga", 0.8338, 0.9994, 0.0584], ["Ga", 0.6648, 0.1648, 0.0574], ["Ga", 0.8337, 0.4996, 0.0588], ["Ga", 0.9995, 0.8325, 0.0579], ["Ga", 0.0001, 0.3321, 0.0586], ["N", 0.0, 0.5, 0.0728], ["N", 0.1667, 0.8333, 0.0728], ["N", 0.0, 0.0, 0.0728], ["N", 0.1667, 0.3333, 0.0728], ["N", 0.3333, 0.6667, 0.0728], ["N", 0.3333, 0.1667, 0.0728], ["N", 0.5, 0.5, 0.0728], ["N", 0.6667, 0.8333, 0.0728], ["N", 0.5, 0.0, 0.0728], ["N", 0.6667, 0.3333, 0.0728], ["N", 0.8333, 0.6667, 0.0728], ["N", 0.8333, 0.1667, 0.0728], ["Ga", 0.0, 0.5, 0.1168], ["Ga", 0.1667, 0.8333, 0.1168], ["Ga", 0.0, 0.0, 0.1168], ["Ga", 0.1667, 0.3333, 0.1168], ["Ga", 0.3333, 0.6667, 0.1168], ["Ga", 0.3333, 0.1667, 0.1168], ["Ga", 0.5, 0.5, 0.1168], ["Ga", 0.6667, 0.8333, 0.1168], ["Ga", 0.5, 0.0, 0.1168], ["Ga", 0.6667, 0.3333, 0.1168], ["Ga", 0.8333, 0.6667, 0.1168], ["Ga", 0.8333, 0.1667, 0.1168], ["N", 0.1667, 0.6667, 0.1311], ["N", 0.3333, 1.0, 0.1311], ["N", 0.1667, 0.1667, 0.1311], ["N", 0.3333, 0.5, 0.1311], ["N", 0.5, 0.8333, 0.1311], ["N", 0.5, 0.3333, 0.1311], ["N", 0.6667, 0.6667, 0.1311], ["N", 0.8333, 1.0, 0.1311], ["N", 0.6667, 0.1667, 0.1311], ["N", 0.8333, 0.5, 0.1311], ["N", 0.0, 0.8333, 0.1311], ["N", 1.0, 0.3333, 0.1311], ["Ga", 0.1667, 0.6667, 0.1751], ["Ga", 0.3333, 1.0, 0.1751], ["Ga", 0.1667, 0.1667, 0.1751], ["Ga", 0.3333, 0.5, 0.1751], ["Ga", 0.5, 0.8333, 0.1751], ["Ga", 0.5, 0.3333, 0.1751], ["Ga", 0.6667, 0.6667, 0.1751], ["Ga", 0.8333, 1.0, 0.1751], ["Ga", 0.6667, 0.1667, 0.1751], ["Ga", 0.8333, 0.5, 0.1751], ["Ga", 0.0, 0.8333, 0.1751], ["Ga", 1.0, 0.3333, 0.1751], ["N", 0.0, 0.5, 0.1895], ["N", 0.1667, 0.8333, 0.1895], ["N", 0.0, 0.0, 0.1895], ["N", 0.1667, 0.3333, 0.1895], ["N", 0.3333, 0.6667, 0.1895], ["N", 0.3333, 0.1667, 0.1895], ["N", 0.5, 0.5, 0.1895], ["N", 0.6667, 0.8333, 0.1895], ["N", 0.5, 0.0, 0.1895], ["N", 0.6667, 0.3333, 0.1895], ["N", 0.8333, 0.6667, 0.1895], ["N", 0.8333, 0.1667, 0.1895], ["Ga", 0.0, 0.5, 0.2335], ["Ga", 0.1667, 0.8333, 0.2335], ["Ga", 0.0, 0.0, 0.2335], ["Ga", 0.1667, 0.3333, 0.2335], ["Ga", 0.3333, 0.6667, 0.2335], ["Ga", 0.3333, 0.1667, 0.2335], ["Ga", 0.5, 0.5, 0.2335], ["Ga", 0.6667, 0.8333, 0.2335], ["Ga", 0.5, 0.0, 0.2335], ["Ga", 0.6667, 0.3333, 0.2335], ["Ga", 0.8333, 0.6667, 0.2335], ["Ga", 0.8333, 0.1667, 0.2335], ["N", 0.1667, 0.6667, 0.2479], ["N", 0.3333, 1.0, 0.2479], ["N", 0.1667, 0.1667, 0.2479], ["N", 0.3333, 0.5, 0.2479], ["N", 0.5, 0.8333, 0.2479], ["N", 0.5, 0.3333, 0.2479], ["N", 0.6667, 0.6667, 0.2479], ["N", 0.8333, 1.0, 0.2479], ["N", 0.6667, 0.1667, 0.2479], ["N", 0.8333, 0.5, 0.2479], ["N", 0.0, 0.8333, 0.2479], ["N", 1.0, 0.3333, 0.2479], ["H", 0.3333, 1.0, 0.2708], ["H", 0.1667, 0.1667, 0.2708], ["H", 0.3333, 0.5, 0.2708], ["H", 0.5, 0.8333, 0.2708], ["H", 0.6667, 0.6667, 0.2708], ["H", 0.6667, 0.1667, 0.2708], ["H", 0.8333, 0.5, 0.2708], ["H", 0.0, 0.8333, 0.2708], ["H", 1.0, 0.3333, 0.2708], ["O", 0.4647, 0.2109, 0.7627], ["Be", 0.3471, 0.0178, 0.6833], ["Be", 0.4394, 0.8481, 0.6849], ["O", 0.8667, 0.1704, 0.7976], ["Be", 0.999, 0.283, 0.7835], ["Be", 0.8221, 0.4223, 0.9424], ["O", 0.4038, 0.4204, 0.787], ["O", 0.54, 0.537, 0.7352], ["O", 0.3985, 0.9364, 0.7642], ["Be", 0.1836, 0.1493, 0.9502], ["Tb", 0.615, 0.4313, 0.774], ["O", 0.2851, 0.989, 0.909], ["O", 0.536, 0.7054, 0.8851], ["O", 0.8517, 0.7173, 0.6694], ["O", 0.297, 0.7742, 0.9146], ["O", 0.6745, 0.3764, 0.9608], ["O", 0.2068, 0.5751, 0.8389], ["Tb", 0.4861, 0.6609, 0.7692], ["O", 0.6634, 0.8568, 0.9607], ["Be", 0.064, 0.0334, 0.8239], ["Be", 0.1468, 0.8397, 0.8381], ["O", 0.7788, 0.0338, 0.852], ["Be", 0.8326, 0.4002, 0.8197], ["Be", 0.8355, 0.8464, 0.6841], ["O", 0.4305, 0.9224, 0.8683], ["O", 0.6044, 0.1045, 0.7368], ["O", 0.8349, 0.801, 0.7184], ["Tb", 0.507, 0.2286, 0.9269], ["Tb", 0.8139, 0.7412, 0.8195], ["O", 0.775, 0.3647, 0.7872], ["Tb", 0.6952, 0.5554, 0.7003], ["O", 0.511, 0.9232, 0.8151], ["O", 0.8199, 0.6699, 0.8679], ["O", 0.9941, 0.2517, 0.9121], ["Be", 0.8804, 0.2577, 0.9346], ["O", 0.0783, 0.042, 0.7362], ["Be", 0.3213, 0.0621, 0.8127], ["O", 0.1912, 0.31, 0.9596], ["O", 0.4593, 0.9788, 0.9538], ["O", 0.951, 0.4168, 0.9598], ["Be", 0.2999, 0.8605, 0.7348], ["O", 0.1359, 0.7299, 0.7328], ["Tb", 0.7761, 0.2734, 0.7093], ["Tb", 0.0705, 0.8775, 0.7087], ["Be", 0.9852, 0.7954, 0.8707], ["O", 0.0365, 0.4848, 0.8809], ["O", 0.8322, 0.1698, 0.6699], ["Be", 0.1282, 0.4202, 0.7509], ["O", 0.2865, 0.5133, 0.7367], ["O", 0.4908, 0.4544, 0.6724], ["O", 0.9123, 0.9659, 0.8049], ["O", 0.5518, 0.2538, 0.8786], ["O", 0.0815, 0.4531, 0.7842], ["O", 0.577, 0.4166, 0.8288], ["O", 0.3211, 0.0047, 0.7191], ["Tb", 0.9501, 0.5545, 0.7628], ["Be", 0.8856, 0.081, 0.8246], ["O", 0.7722, 0.6513, 0.9621], ["Be", 0.3849, 0.4568, 0.7251], ["O", 0.8401, 0.084, 0.7187], ["O", 0.948, 0.5447, 0.8309], ["O", 0.8265, 0.141, 0.9598], ["O", 0.0835, 0.2627, 0.7579], ["Be", 0.1958, 0.5672, 0.8045], ["Be", 0.1454, 0.2911, 0.9242], ["O", 0.0146, 0.9035, 0.8973], ["O", 0.1995, 0.8742, 0.6707], ["O", 0.7107, 0.3728, 0.6735], ["Be", 0.4484, 0.0862, 0.7435], ["Tb", 0.065, 0.2092, 0.7052], ["O", 0.9186, 0.572, 0.9239], ["Tb", 0.4956, 0.7817, 0.9263], ["O", 0.7693, 0.4568, 0.7319], ["Be", 0.3036, 0.8976, 0.938], ["O", 0.7121, 0.8778, 0.673], ["Be", 0.3892, 0.3036, 0.6856], ["O", 0.4786, 0.9928, 0.6716], ["Be", 0.4281, 0.9733, 0.8356], ["Be", 0.5701, 0.2744, 0.8433], ["O", 0.3233, 0.692, 0.7908], ["Be", 0.739, 0.9999, 0.9457], ["Be", 0.7842, 0.0301, 0.6866], ["O", 0.592, 0.6876, 0.8144], ["Tb", 0.449, 0.7277, 0.8426], ["Tb", 0.8534, 0.9543, 0.7546], ["O", 0.4844, 0.496, 0.9589], ["O", 0.0387, 0.0073, 0.9594], ["Tb", 0.1617, 0.3788, 0.8659], ["O", 0.7684, 0.2881, 0.9171], ["O", 0.0365, 0.8844, 0.8396], ["O", 0.7371, 0.287, 0.8426], ["O", 0.3664, 0.7059, 0.6686], ["Be", 0.6363, 0.5155, 0.9482], ["O", 0.9903, 0.0007, 0.6747], ["O", 0.3288, 0.1664, 0.9597], ["Tb", 0.5718, 0.5356, 0.8746], ["O", 0.8233, 0.6477, 0.7787], ["Tb", 0.205, 0.5969, 0.7029], ["O", 0.1741, 0.1652, 0.9127], ["O", 0.1627, 0.8056, 0.9586], ["O", 0.3101, 0.3043, 0.7142], ["O", 0.0435, 0.1522, 0.8456], ["Tb", 0.8215, 0.4638, 0.8807], ["Be", 0.0815, 0.5921, 0.8534], ["O", 0.2596, 0.4476, 0.9126], ["O", 0.4095, 0.8174, 0.7188], ["Tb", 0.9204, 0.0462, 0.889], ["Tb", 0.6464, 0.1243, 0.7899], ["O", 0.3575, 0.1644, 0.6707], ["O", 0.6247, 0.8863, 0.7589], ["O", 0.2118, 0.1016, 0.8073], ["O", 0.1532, 0.3918, 0.6722], ["O", 0.0113, 0.417, 0.7261], ["O", 0.1301, 0.7584, 0.8676], ["Tb", 0.1242, 0.5636, 0.9265], ["Be", 0.2869, 0.8638, 0.8878], ["Tb", 0.2581, 0.2046, 0.7637], ["Be", 0.5314, 0.9323, 0.7416], ["Be", 0.3701, 0.8527, 0.7939], ["Be", 0.1712, 0.0278, 0.9044], ["O", 0.2734, 0.8984, 0.8174], ["O", 0.7097, 0.9907, 0.9118], ["Tb", 0.6553, 0.1053, 0.8767], ["Tb", 0.9672, 0.7843, 0.9402], ["Be", 0.4403, 0.4286, 0.8205], ["O", 0.4743, 0.1319, 0.8248], ["Be", 0.3306, 0.4698, 0.9476], ["O", 0.6192, 0.4661, 0.9147], ["O", 0.3196, 0.6094, 0.9586], ["O", 0.3732, 0.4589, 0.8477]]}, "definitions": "The barrier for holes is the channel's valence edge less the insulator's, and that for electrons is the insulator's conduction edge less the channel's. By our own rule, the glass's valence edge passes over one filled level for every 20 anions, which in oxides usually puts it 0.2 to 0.7 eV under the highest, and with nitrogen can put it further. Its conduction edge passes over up to as many empty levels that are spread over fewer than ten atoms.", "run_times": ["r²SCAN and HSE06 on the channel's crystal in our DFT code (4 atoms): 11 s on 16 vCPUs (Intel Xeon).", "melt, quench and vibrations of the glass with PET-MAD, 6 runs (121 atoms): 1,075 to 2,117 s each on 4 vCPUs (Intel Xeon).", "r²SCAN relaxation of the glass in our DFT code, 6 runs (121 atoms): 95 to 369 s each on 16 vCPUs (AMD EPYC, Intel Xeon).", "levels of the glass in our DFT code, once with HSE06 and twice with dielectric-dependent PBE0, 6 runs (121 atoms): 212 to 403 s each on 16 vCPUs (AMD EPYC, Intel Xeon).", "melt and quench of the insulator on the channel with PET-MAD, 10 runs (298 atoms): 808 to 1,877 s each on 16 vCPUs (AMD EPYC, Intel Xeon).", "r²SCAN relaxation of the stack in our DFT code, 10 runs (388 atoms): 282 to 616 s each on 16 vCPUs (AMD EPYC, Intel Xeon)."]}